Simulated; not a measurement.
{"defect": "a vacancy of In", "place": "1.2 Å into the InP from interface 1, the upper cation-terminated (001) face of InP under Al₂O₃", "stack": "Al₂O₃ on In-terminated InP(001)", "series": ["the In vacancy in a stack of Al₂O₃ on In-terminated InP(001), by its depth at interface 1, the upper cation-terminated (001) face of InP under Al₂O₃"], "model": "The clean cell has 262 atoms and is 11.8 × 11.8 Å in the plane. It repeats 19 Å of InP and 13 Å of amorphous Al₂O₃, with no vacuum. The cell is a periodic stack of 19 Å of InP(001), at its own r²SCAN lattice in the plane, and 13 Å of amorphous Al₂O₃, of about 3.2 g/cm³. The channel's two faces have 34 In–O and 2 In–H bonds. The film has just enough oxygen to close every shell. The learned potentials NEP89 and PET-MAD melted the film and cooled it over about 140 ps, with restraints that kept the faces' chosen bonds, the layers and a small dipole, and kept it from crystallising. It was chosen from several such quenches for a clean gap and a weak field in the channel, in r²SCAN, as Al₂O₃ on cation-terminated In₀.₅Ga₀.₅As(001), whose elements were then changed. r²SCAN made and undid 12 defects in it, to let it settle, and relaxed its atoms and its period. A real interface has many local structures, and this is only one model. The disorder of so small a cell leaves a built-in field of about 0.5 V/nm in the film, in HSE06, which shifts its levels with depth.", "method": "Plane-wave PAW DFT in our DFT code, with waves that fade out about a cutoff of 510 eV and end at 561, the one k-point (¼, ¼, ¼) and 0.01 eV of Gaussian smearing. The meta-GGA r²SCAN and the screened hybrid HSE06 each relaxed all the atoms, at a fixed lattice. The learned potential PET-MAD, which knows no charge, relaxed 74 starts near this site and proposed 31 forms. Rough neutral single points, and then the relaxed states' orbitals, suggested which charges could be stable with the Fermi level between about -1.6 and 2.9 eV on HSE06's scale below. No charge past ±4 was tried, nor past ±2 in a cell that differs from the clean one only by an O atom or an added H. r²SCAN relaxed the likeliest forms, and some that were built by rule, with the charge +3, +2, +1, 0, −1, −2 or −3. In each charge that it held, it also relaxed any new form among the lowest two that another learned potential found from those forms and 32 or more distortions. That search had two rounds, whose starts and forms are counted together, repeats included. The second had more and other distortions, and handed up to twice as many forms to r²SCAN. HSE06 relaxed the lowest of them and further starts, with the charge +3, +2, +1, 0, −1, −2 or −3. Each charge's lowest state was then solved again, in every functional, with a free spin and a search for lower electronic states. A charge counts only if it stays at the defect. Its periodic images are removed by this study's own solution of Komsa and Pasquarello's model, with a Gaussian charge and a fitted dipole between layers of calculated permittivity, lined up at the far atoms. As a check, HSE06 relaxed each state again in a cell of twice the area, without that search. A layer's band edges are calculated apart, in the same functional on a k-mesh, and lined up by the potential at its inner atoms. They are the bulk material's, and lack a thin layer's confinement, though a monolayer's are those of the lone sheet. A crystal's have r²SCAN's shift from spin–orbit coupling, which nothing else has, and a glass's lie in the tails of its bands. No energy has vibrations or temperature.", "known_errors": "Against 10 measured levels of dangling bonds at Si and SiC under SiO₂, HSE06 was 0.58 eV off on average (28% of the gap). That failed our check, as it did no better between like cases than predicting no change. On Si its +1/0 levels were on average 0.31 eV too low (28%), and its 0/−1 levels 0.13 eV too high (12%). On SiC those of a C adatom over a second-layer C, which may not be the measured centre, were 2.01 eV too high (62%). Against 46 measured levels of main-group defects in bulk crystals, placed in the middle of such stacks' channels, HSE06 gave a value for 43, and was 0.13 eV off on average (7% of the gap). That missed our marks, but beat predicting no change between like cases. Against 24 measured levels of transition metals placed likewise, HSE06 was 0.18 eV off on average (13% of the gap). That passed our check. Against 9 measured levels in insulators, which are less surely assigned, HSE06 gave a value for 7, and was 0.54 eV off on average (8% of the insulator's calculated gap), mostly too low. That missed our marks, but beat predicting no change between like cases. Against 36 measured valence offsets at insulators, HSE06 was 0.73 eV off on average (36% of their size), mostly too low. That missed our marks, but beat predicting no change between like cases. HSE06's isotropic hyperfine couplings were a median of 22% from 9 measured ones. That missed our marks, but beat predicting no change between like cases. This stack's HSE06 barrier for electrons from the valence edge of InP into amorphous Al₂O₃, as a mean over its interfaces, is 0.16 eV (4%) over the median of 2 laboratories' measurements, which span 0.6 eV. A 4×4 k-mesh moved r²SCAN's formation energies of seven defects by up to 0.03 eV (about 1%) in a stack on Si that is 12 Å wide, and a Si vacancy's by 0.18 eV (about 5%) in one of 11 Å. The search for forms had one round unless the method says two, and it can miss a lower one, above all in a glass. After one round, a harder search put some charge over 0.1 eV lower in r²SCAN in 18 of 70 random defects, by 0.55 eV on average (19% of those formation energies) and up to 1.3. After two, a third round did so in 8 of 50 others, by 0.47 eV on average (23% of those formation energies) and up to 1.0. A state with fewer than two unpaired electrons had our DFT code's light search for lower electronic states, and its standard one lowered none of 180 such states. In 139 defects, VASP's r²SCAN levels on the same structures differed by 0.02 eV on average (0.8% of the first layer's HSE06 gap).", "notes": ["In HSE06's charge +3, +2 and 0 a neighbouring P has moved into the vacant site and left its own, which makes another defect. So a level between such a charge and another joins two different defects.", "In HSE06 these atoms have left their sites in the clean stack, by up to 1.7 Å: in charge +1, O105 and O112. The energies and levels of such a charge include that rearrangement.", "A cell of twice the area moves HSE06's energy of charge +1 by +0.20 eV, so the values aren't converged to better than that.", "In a cell of twice the area, charge +3 and +2 didn't stay at the defect or gave no result, so it may be bound only by the small cell.", "At a level outside the gap of InP, one of the two charges would in time give its carrier to those bands. It stays at the defect here, since this thin cell's gap is wider or its own atoms hold it."], "conventions": "Edges, levels and orbitals count from each functional's own valence edge of InP, where that layer comes nearest to the defect. A formation energy has the Fermi level there, and exchanges atoms with tetragonal In. A solid element has its r²SCAN structure, a dense k-mesh, and no spin unless it's Cr, Mn, Fe, Co or Ni. A hybrid's energy for a metal is a doubtful zero, as the program often warned there of an unstable state, and its search lowered Co and Ni by 0.1 to 0.3 eV an atom. Atoms keep their numbers in the clean stack. The near atoms' places count from the defect's centre, with z across the layers. Each is at its periodic image nearest that, so a bond may cross the cell's edge. An IAO charge is an atom's charge in our DFT code's intrinsic atomic orbitals. A distortion includes any shift of whole layers against each other, which so small a cell can exaggerate.", "the_site_in_the_clean_stack_in_HSE06": {"atoms": [{"atom": "In100", "bonds_angstrom": ["O 2.091", "O 2.136", "P 2.460", "P 2.492"], "bond_angles_degrees": [77.9, 89.1, 96.6, 108.0, 130.2, 137.5], "iao_charge": 0.8}], "distances_between_its_neighbours_angstrom": [2.66, 3.26, 3.43, 3.69, 4.28, 4.49]}, "band_edges_eV": {"HSE06": {"InP": {"valence": 0.0, "conduction": 1.32}, "amorphous Al₂O₃": {"valence": -1.73, "conduction": 3.71}}, "HISS": {"InP": {"valence": 0.0, "conduction": 1.7}, "amorphous Al₂O₃": {"valence": -2.19, "conduction": 4.32}}, "TASK": {"InP": {"valence": 0.0, "conduction": 1.78}, "amorphous Al₂O₃": {"valence": -1.26, "conduction": 4.86}}, "r²SCAN": {"InP": {"valence": 0.0, "conduction": 1.0}, "amorphous Al₂O₃": {"valence": -1.16, "conduction": 3.22}}, "G₀W₀ from HSE06, in the bulk crystal, on HSE06's scale, with no like correction to the defect's levels": {"known_error": "G₀W₀'s edges aren't shown to be better than the hybrids'. It has no vertex terms or vibrations, its gap of Si is 1.41 eV, or 26% over the 1.12 measured at room temperature, and a start from r²SCAN made seven crystals' gaps 6 to 15% narrower.", "InP": {"valence": -0.57, "conduction": 0.9}}}, "lowest held charges as the Fermi level rises through the gap of InP": {"HSE06": ["+3", "+1", "−1"], "HISS": ["+3", "+1", "−1"], "TASK": ["+3", "+1", "−1", "−3"], "r²SCAN": ["+3", "+1", "−1"]}, "charge_transition_levels": [{"charges": "+3/+2", "eV": {"HSE06": 0.72, "HISS": 0.9, "TASK": 0.35, "r²SCAN": 0.39}, "against InP": {"in the gap": ["HSE06", "HISS", "TASK", "r²SCAN"]}, "in_HSE06": {"both_charges_can_be_the_lowest": false, "from the edges of InP, eV": {"over_valence": 0.72, "under_conduction": 0.61}, "from the edges of amorphous Al₂O₃, eV": {"over_valence": 2.44, "under_conduction": 3.0}, "at the fixed atoms of charge +3": {"relaxation_energy_eV": 0.71}}}, {"charges": "+3/+1", "eV": {"HSE06": 0.46, "HISS": 0.69, "TASK": 0.1, "r²SCAN": 0.15}, "against InP": {"in the gap": ["HSE06", "HISS", "TASK", "r²SCAN"]}, "in_HSE06": {"both_charges_can_be_the_lowest": true, "note": "The two charges differ in their bonds, so the distortion and any relaxation energy include that rebonding, which may have a barrier.", "from the edges of InP, eV": {"over_valence": 0.46, "under_conduction": 0.86}, "from the edges of amorphous Al₂O₃, eV": {"over_valence": 2.19, "under_conduction": 3.25}}}, {"charges": "+2/+1", "eV": {"HSE06": 0.21, "HISS": 0.48, "TASK": -0.15, "r²SCAN": -0.1}, "against InP": {"in the gap": ["HSE06", "HISS"], "under the valence edge": ["TASK", "r²SCAN"]}, "in_HSE06": {"both_charges_can_be_the_lowest": false, "note": "The two charges differ in their bonds, so the distortion and any relaxation energy include that rebonding, which may have a barrier.", "from the edges of InP, eV": {"over_valence": 0.21, "under_conduction": 1.11}, "from the edges of amorphous Al₂O₃, eV": {"over_valence": 1.94, "under_conduction": 3.5}, "at the fixed atoms of charge +2": {"relaxation_energy_eV": 0.94}}}, {"charges": "+1/0", "eV": {"HISS": 1.46, "TASK": 1.09, "r²SCAN": 0.93}, "against InP": {"in the gap": ["HSE06", "HISS", "TASK", "r²SCAN"]}, "in_HSE06": {"both_charges_can_be_the_lowest": false, "mass_weighted_distortion_angstrom_root_u": 22.8, "note": "The two charges differ in their bonds, so the distortion and any relaxation energy include that rebonding, which may have a barrier.", "from the edges of InP, eV": {"under_conduction": 0.08}, "from the edges of amorphous Al₂O₃, eV": {"over_valence": 2.97, "under_conduction": 2.47}, "at the fixed atoms of charge 0": {"relaxation_energy_eV": 0.58}, "eV in a cell of twice the area": 0.97}}, {"charges": "+1/−1", "eV": {"HSE06": 1.17, "HISS": 1.36, "TASK": 0.81, "r²SCAN": 0.82}, "against InP": {"in the gap": ["HSE06", "HISS", "TASK", "r²SCAN"]}, "in_HSE06": {"both_charges_can_be_the_lowest": true, "mass_weighted_distortion_angstrom_root_u": 19.3, "note": "The two charges differ in their bonds, so the distortion and any relaxation energy include that rebonding, which may have a barrier.", "from the edges of InP, eV": {"over_valence": 1.17, "under_conduction": 0.15}, "from the edges of amorphous Al₂O₃, eV": {"over_valence": 2.9, "under_conduction": 2.54}, "eV in a cell of twice the area": 1.12}}, {"charges": "0/−1", "eV": {"HSE06": 1.1, "HISS": 1.26, "TASK": 0.53, "r²SCAN": 0.7}, "against InP": {"in the gap": ["HSE06", "HISS", "TASK", "r²SCAN"]}, "in_HSE06": {"both_charges_can_be_the_lowest": false, "mass_weighted_distortion_angstrom_root_u": 22.6, "note": "The two charges differ in their bonds, so the distortion and any relaxation energy include that rebonding, which may have a barrier.", "from the edges of InP, eV": {"over_valence": 1.1, "under_conduction": 0.22}, "from the edges of amorphous Al₂O₃, eV": {"over_valence": 2.82, "under_conduction": 2.61}, "at the fixed atoms of charge 0": {"relaxation_energy_eV": 0.7}, "eV in a cell of twice the area": 1.28}}, {"charges": "−1/−2", "eV": {"HSE06": 1.73, "HISS": 1.78, "TASK": 1.56, "r²SCAN": 1.34}, "against InP": {"over the conduction edge": ["HSE06", "HISS", "r²SCAN"], "in the gap": ["TASK"]}, "in_HSE06": {"both_charges_can_be_the_lowest": false, "mass_weighted_distortion_angstrom_root_u": 21.4, "note": "The two charges differ in their bonds, so the distortion and any relaxation energy include that rebonding, which may have a barrier.", "from the edges of InP, eV": {"over_valence": 1.73, "under_conduction": -0.41}, "from the edges of amorphous Al₂O₃, eV": {"over_valence": 3.46, "under_conduction": 1.98}, "at the fixed atoms of charge −2": {"relaxation_energy_eV": 1.32}, "eV in a cell of twice the area": 1.69}}, {"charges": "−1/−3", "eV": {"HSE06": 1.68, "HISS": 1.85, "TASK": 1.53, "r²SCAN": 1.36}, "against InP": {"over the conduction edge": ["HSE06", "HISS", "r²SCAN"], "in the gap": ["TASK"]}, "in_HSE06": {"both_charges_can_be_the_lowest": true, "mass_weighted_distortion_angstrom_root_u": 21.2, "note": "The two charges differ in their bonds, so the distortion and any relaxation energy include that rebonding, which may have a barrier.", "from the edges of InP, eV": {"over_valence": 1.68, "under_conduction": -0.36}, "from the edges of amorphous Al₂O₃, eV": {"over_valence": 3.4, "under_conduction": 2.04}, "eV in a cell of twice the area": 1.64}}, {"charges": "−2/−3", "eV": {"HSE06": 1.62, "HISS": 1.93, "TASK": 1.51, "r²SCAN": 1.37}, "against InP": {"over the conduction edge": ["HSE06", "HISS", "r²SCAN"], "in the gap": ["TASK"]}, "in_HSE06": {"both_charges_can_be_the_lowest": false, "mass_weighted_distortion_angstrom_root_u": 5.1, "from the edges of InP, eV": {"over_valence": 1.62, "under_conduction": -0.3}, "from the edges of amorphous Al₂O₃, eV": {"over_valence": 3.35, "under_conduction": 2.09}, "at the fixed atoms of charge −3": {"relaxation_energy_eV": 0.45}, "eV in a cell of twice the area": 1.59}}], "U = E(q+1) + E(q−1) − 2E(q), in eV, by q": {"+2": {"HSE06": -0.5, "HISS": -0.42, "TASK": -0.5, "r²SCAN": -0.49}, "0": {"HSE06": -0.15, "HISS": -0.2, "TASK": -0.56, "r²SCAN": -0.24}, "−1": {"HSE06": 0.64, "HISS": 0.52, "TASK": 1.02, "r²SCAN": 0.65}, "−2": {"HSE06": -0.11, "HISS": 0.14, "TASK": -0.05, "r²SCAN": 0.03}}, "charge_states": [{"charge": "+3", "formation_energy_eV": {"HSE06": 0.11, "HISS": -0.11, "r²SCAN": 1.28}, "in_HSE06": {"net_spin_moment_mu_B": 0, "atoms": [{"atom": "O105", "bonds_angstrom": {"P92": 1.694, "Al143": 1.783, "In99": 2.239}, "bond_angles_degrees": [100.9, 116.0, 131.8], "iao_charge": -0.82, "iao_charge_in_the_clean_stack": -0.88}, {"atom": "O112", "bonds_angstrom": {"P92": 1.57, "Al180": 1.808}, "bond_angles_degrees": [149.4], "iao_charge": -0.86, "iao_charge_in_the_clean_stack": -0.88}, {"atom": "P92", "bonds_angstrom": {"O112": 1.57, "O105": 1.694, "P91": 2.252}, "bond_angles_degrees": [97.3, 98.8, 101.8], "iao_charge_in_the_clean_stack": -0.32}, {"atom": "P91", "bonds_angstrom": {"P92": 2.252, "In82": 2.604, "In97": 2.604, "In83": 2.609}, "bond_angles_degrees": [106.1, 106.4, 108.1, 108.4, 108.7, 118.5], "iao_charge": -0.24, "iao_charge_in_the_clean_stack": -0.34}, {"atom": "In84", "bonds_angstrom": {"P74": 2.459, "P75": 2.463, "P89": 2.501}, "bond_angles_degrees": [109.2, 120.0, 125.6], "iao_charge": 0.46, "iao_charge_in_the_clean_stack": 0.33}, {"atom": "In87", "bonds_angstrom": {"P76": 2.475, "P95": 2.477, "P79": 2.498}, "bond_angles_degrees": [117.0, 118.6, 120.1], "iao_charge": 0.44, "iao_charge_in_the_clean_stack": 0.31}, {"atom": "In103", "bonds_angstrom": {"O106": 1.993, "O115": 2.041, "P93": 2.438}, "bond_angles_degrees": [94.1, 128.0, 137.8], "iao_charge": 1.02, "iao_charge_in_the_clean_stack": 0.85}, {"atom": "P96", "bonds_angstrom": {"In104": 2.485, "In83": 2.554, "In88": 2.556}, "bond_angles_degrees": [94.6, 98.4, 99.7], "iao_charge": -0.36, "iao_charge_in_the_clean_stack": -0.31}], "distances_across_the_defect_angstrom": {"O112–P92": 1.57, "O105–P92": 1.69, "P92–P91": 2.25, "O105–O112": 2.53, "O112–P91": 2.9, "O105–P91": 3.02}, "new_bonds_angstrom": {"P91–P92": 2.25, "P92–O105": 1.69, "P92–O112": 1.57, "In99–O137": 2.15, "Al143–O184": 1.79}, "broken_bonds_angstrom": {"In84–P92": 4.63, "In87–P92": 4.7, "P92–In103": 5.19, "P96–In99": 3.6, "In99–O184": 3.07, "O112–Al143": 2.81}, "largest_move_of_a_host_atom_angstrom": {"within 5 Å": 2.8, "beyond": 0.78}, "included_correction_for_periodic_images_eV": 0.43, "near_atoms_angstrom": {"P92": [-0.2, 0.04, 0.39], "O112": [-0.03, 1.64], "O105": [-1.38, -1.05, 0.93], "P91": [-1.53, 1.41, -0.81], "Al143": [-2.15, -0.66, 2.49], "Al180": [1.05, 1.76, 2.86], "In82": [0.04, 2.75, -2.4], "O238": [-0.73, -0.73, 3.56], "In99": [-1.43, -3.29], "In83": [-3.04, -0.14, -2.27], "O235": [2.72, 1.2, 2.37], "O137": [0.31, -3.08, 2.23], "In97": [-2.67, 3.09, 0.83], "In87": [3.3, 0.29, -2.73], "In84": [-0.15, -3.27, -2.84], "P75": [-1.47, -1.45, -3.86], "P76": [1.47, 1.38, -3.98], "O106": [4.3, 1.12], "P96": [-4.23, -1.72, -0.65], "P95": [4.39, 1.62, -0.95], "P89": [-1.14, -4.66, -1.02], "In103": [4.0, -2.97, 0.78], "O115": [3.04, -3.28, 2.56], "In104": [-5.89, -0.03, 0.1], "P79": [4.53, -1.6, -3.81], "P74": [1.63, -4.54, -3.97], "P93": [4.57, -4.62, -0.92], "In88": [-5.71, -2.99, -2.3]}}, "higher_forms_without_the_electronic_search": {"HSE06": [{"eV_higher": 0.1, "net_spin_moment_mu_B": 0, "new_bonds_angstrom": {"P91–P92": 2.35, "P91–O105": 1.68, "P91–O112": 1.55, "In97–O231": 2.48, "In99–O137": 2.12, "Al143–O184": 1.79}, "broken_bonds_angstrom": {"In82–P91": 4.38, "In83–P91": 4.06, "P91–In97": 5.0, "P96–In99": 3.74, "In99–O184": 3.12, "O112–Al143": 2.98}}], "r²SCAN": [{"eV_higher": 0.08, "net_spin_moment_mu_B": 0, "new_bonds_angstrom": {"P91–P92": 2.36, "P91–O105": 1.69, "P91–O112": 1.55, "In97–O231": 2.48, "In99–O137": 2.14, "Al143–O184": 1.79}, "broken_bonds_angstrom": {"In82–P91": 4.33, "In83–P91": 3.99, "P91–In97": 4.99, "P96–In99": 3.67, "In99–O184": 3.13, "O112–Al143": 2.98}}, {"eV_higher": 0.15, "net_spin_moment_mu_B": 0, "new_bonds_angstrom": {"P91–P92": 2.44, "P91–O105": 1.64, "P91–O112": 1.54, "In99–O137": 2.15, "Al143–O184": 1.93, "O146–Al245": 2.03, "Al180–O217": 1.87}, "broken_bonds_angstrom": {"In82–P91": 4.57, "In83–P91": 3.04, "P91–In97": 4.94, "P96–In99": 3.89, "In99–O184": 3.21, "O112–Al180": 3.83, "Al210–O217": 2.36}}, {"eV_higher": 0.5, "net_spin_moment_mu_B": 0, "new_bonds_angstrom": {"P91–P92": 2.24, "P92–O105": 1.7, "P92–O112": 1.61, "In97–O112": 2.46, "In99–O137": 2.18, "Al143–O184": 1.93, "O146–Al245": 2.09, "Al180–O217": 1.9}, "broken_bonds_angstrom": {"In84–P92": 4.8, "In87–P92": 4.91, "P92–In103": 5.44, "P96–In99": 3.58, "In99–O184": 3.0, "O112–Al180": 3.14}}, {"eV_higher": 1.1, "net_spin_moment_mu_B": 0, "new_bonds_angstrom": {"P91–P92": 2.2, "P92–O105": 1.56, "P92–O112": 1.55, "P92–Al143": 2.35, "In99–O137": 2.15, "Al143–O184": 1.8}, "broken_bonds_angstrom": {"In84–P92": 4.86, "In87–P92": 5.44, "P92–In103": 5.67, "P96–In99": 3.45, "In99–O184": 3.24, "O105–Al143": 3.13, "O112–Al143": 3.11}}]}}, {"charge": "+2", "formation_energy_eV": {"HSE06": 0.82, "HISS": 0.79, "r²SCAN": 1.67}, "in_HSE06": {"net_spin_moment_mu_B": 1, "atoms": [{"atom": "O105", "bonds_angstrom": {"P92": 1.695, "Al143": 1.777, "In99": 2.26}, "bond_angles_degrees": [101.6, 115.3, 132.3], "iao_charge": -0.82, "iao_charge_in_the_clean_stack": -0.88}, {"atom": "O112", "bonds_angstrom": {"P92": 1.576, "Al180": 1.804}, "bond_angles_degrees": [145.7], "iao_charge": -0.86, "iao_charge_in_the_clean_stack": -0.88}, {"atom": "P92", "bonds_angstrom": {"O112": 1.576, "O105": 1.695, "P91": 2.252}, "bond_angles_degrees": [97.2, 98.9, 101.2], "iao_charge": 0.99, "iao_charge_in_the_clean_stack": -0.32}, {"atom": "P91", "bonds_angstrom": {"P92": 2.252, "In97": 2.6, "In82": 2.603, "In83": 2.616}, "bond_angles_degrees": [106.3, 106.4, 107.7, 108.0, 108.1, 119.7], "iao_charge": -0.24, "iao_charge_in_the_clean_stack": -0.34}, {"atom": "In84", "bonds_angstrom": {"P74": 2.542, "P75": 2.566, "P89": 2.609}, "bond_angles_degrees": [97.4, 104.9, 112.8], "iao_charge": 0.17, "iao_charge_in_the_clean_stack": 0.33}, {"atom": "In87", "bonds_angstrom": {"P76": 2.48, "P95": 2.503, "P79": 2.503}, "bond_angles_degrees": [114.0, 118.4, 118.9], "iao_charge": 0.41, "iao_charge_in_the_clean_stack": 0.31}, {"atom": "In103", "bonds_angstrom": {"O106": 1.992, "O115": 2.054, "P93": 2.437}, "bond_angles_degrees": [93.4, 127.1, 138.2], "iao_charge": 0.99, "iao_charge_in_the_clean_stack": 0.85}, {"atom": "P96", "bonds_angstrom": {"In104": 2.481, "In88": 2.554, "In83": 2.566}, "bond_angles_degrees": [96.1, 98.0, 99.8], "iao_charge": -0.36, "iao_charge_in_the_clean_stack": -0.31}], "distances_across_the_defect_angstrom": {"O112–P92": 1.58, "O105–P92": 1.69, "P92–P91": 2.25, "O105–O112": 2.53, "O112–P91": 2.91, "O105–P91": 3.02}, "new_bonds_angstrom": {"P91–P92": 2.25, "P92–O105": 1.69, "P92–O112": 1.58, "In99–O137": 2.17, "Al143–O184": 1.8}, "broken_bonds_angstrom": {"In84–P92": 4.13, "In87–P92": 4.61, "P92–In103": 5.11, "P96–In99": 3.61, "In99–O184": 3.12, "O112–Al143": 2.77}, "largest_move_of_a_host_atom_angstrom": {"within 5 Å": 2.81, "beyond": 0.24}, "hirshfeld_spins": {"In84": 0.43, "P74": 0.08, "P75": 0.08}, "hyperfine_couplings_MHz": [{"atom": "In84", "isotope": "In-115", "isotropic": 2930.8, "principal_values": [2807.1, 2816.0, 3169.2]}, {"atom": "P92", "isotope": "P-31", "isotropic": 179.4, "principal_values": [172.0, 174.5, 191.8]}, {"atom": "P75", "isotope": "P-31", "isotropic": 116.9, "principal_values": [88.0, 90.2, 172.4]}, {"atom": "P74", "isotope": "P-31", "isotropic": 79.1, "principal_values": [48.3, 50.9, 138.1]}], "localised_orbitals": [{"eV": 0.06, "spin": "up", "filling": 1.0, "share_on_the_near_atoms": 0.54, "largest_shares": {"In84": 0.35, "P74": 0.09, "P75": 0.08}}, {"eV": 1.11, "spin": "down", "filling": 0.0, "share_on_the_near_atoms": 0.54, "largest_shares": {"In84": 0.33, "In87": 0.08, "P74": 0.07, "P75": 0.07}}], "included_correction_for_periodic_images_eV": 0.21, "near_atoms_angstrom": {"P92": [-0.2, 0.06, 0.4], "O112": [-0.08, 0.99, 1.67], "O105": [-1.37, -1.05, 0.93], "P91": [-1.53, 1.41, -0.82], "Al143": [-2.14, -0.67, 2.48], "Al180": [1.05, 1.75, 2.86], "In82": [0.05, 2.75, -2.4], "O238": [-0.73, -0.73, 3.57], "In99": [-1.42, -3.31, 0.94], "O235": [2.7, 1.18, 2.36], "In83": [-3.0, -0.15, -2.31], "In84": [0.33, -2.84, -2.49], "O137": [0.3, -3.09, 2.23], "In97": [-2.67, 3.09, 0.8], "In87": [3.21, 0.18, -2.69], "P75": [-1.42, -1.51, -3.81], "P76": [1.46, 1.38, -3.99], "O106": [4.28, 1.1], "P96": [-4.23, -1.7, -0.67], "P95": [4.35, 1.6, -0.97], "P89": [-1.06, -4.57, -1.11], "In103": [3.91, -2.95, 0.71], "O115": [3.04, -3.28, 2.54], "In104": [5.9, -0.03, 0.07], "P79": [4.53, -1.61, -3.83], "P74": [1.59, -4.52, -3.93], "P93": [4.57, -4.63, -0.93], "In88": [-5.7, -2.99, -2.31]}}, "higher_forms_without_the_electronic_search": {"r²SCAN": [{"eV_higher": 0.13, "net_spin_moment_mu_B": 1, "new_bonds_angstrom": {"P91–P92": 2.37, "P91–O105": 1.68, "P91–O112": 1.56, "In99–O137": 2.15, "Al143–O184": 1.79}, "broken_bonds_angstrom": {"In82–P91": 4.32, "In83–P91": 3.99, "P91–In97": 3.89, "P96–In99": 3.64, "In99–O184": 3.13, "O112–Al143": 2.99}}, {"eV_higher": 0.52, "net_spin_moment_mu_B": 1, "new_bonds_angstrom": {"P91–P92": 2.25, "P92–O105": 1.7, "P92–O112": 1.61, "In97–O112": 2.47, "In99–O137": 2.19, "Al143–O184": 1.93, "O146–Al245": 2.09, "Al180–O217": 1.9}, "broken_bonds_angstrom": {"In84–P92": 4.29, "In87–P92": 4.8, "P92–In103": 5.32, "P96–In99": 3.6, "In99–O184": 3.07, "O112–Al180": 3.15, "Al210–O217": 2.3}}]}}, {"charge": "+1", "formation_energy_eV": {"HSE06": 1.04, "HISS": 1.27, "r²SCAN": 1.57}, "in_HSE06": {"net_spin_moment_mu_B": 0, "atoms": [{"atom": "O105", "bonds_angstrom": {"P96": 1.674, "Al143": 1.941, "In99": 2.173}, "bond_angles_degrees": [103.1, 123.6, 132.7], "iao_charge": -0.78, "iao_charge_in_the_clean_stack": -0.88}, {"atom": "O112", "bonds_angstrom": {"P91": 1.589, "Al143": 1.836}, "bond_angles_degrees": [136.8], "iao_charge": -0.85, "iao_charge_in_the_clean_stack": -0.88}, {"atom": "P92", "bonds_angstrom": {"In103": 2.487, "In84": 2.509, "In87": 2.544}, "bond_angles_degrees": [91.1, 98.0, 108.3], "iao_charge": -0.38, "iao_charge_in_the_clean_stack": -0.32}, {"atom": "P91", "bonds_angstrom": {"O112": 1.589, "In97": 2.555, "In83": 2.59, "In82": 2.743}, "bond_angles_degrees": [93.1, 100.9, 106.5, 107.3, 121.7, 129.6], "iao_charge": 0.45, "iao_charge_in_the_clean_stack": -0.34}, {"atom": "P96", "bonds_angstrom": {"O105": 1.674, "In104": 2.547, "In83": 2.588, "In88": 2.795}, "bond_angles_degrees": [98.5, 102.1, 105.1, 106.1, 111.4, 130.2], "iao_charge": 0.33, "iao_charge_in_the_clean_stack": -0.31}, {"atom": "In99", "bonds_angstrom": {"O111": 2.051, "O105": 2.173, "O137": 2.177, "P89": 2.399}, "bond_angles_degrees": [85.6, 103.9, 112.5, 113.9, 114.1, 123.6], "iao_charge": 1.02, "iao_charge_in_the_clean_stack": 1.0}, {"atom": "O184", "bonds_angstrom": {"Al202": 1.721, "Al207": 1.822, "Al143": 1.96}, "bond_angles_degrees": [90.3, 127.6, 138.1], "iao_charge": -0.91, "iao_charge_in_the_clean_stack": -0.9}, {"atom": "Al180", "bonds_angstrom": {"O113": 1.759, "O211": 1.798, "O235": 1.809, "O217": 1.84}, "bond_angles_degrees": [80.2, 93.9, 97.0, 125.4, 129.2, 129.8], "iao_charge": 1.4, "iao_charge_in_the_clean_stack": 1.35}], "distances_across_the_defect_angstrom": {"O112–P91": 1.59, "O105–O112": 2.71, "O112–P92": 3.53, "O105–P91": 3.61, "P92–P91": 4.02, "O105–P92": 4.58}, "new_bonds_angstrom": {"P91–O112": 1.59, "P96–O105": 1.67, "In99–O137": 2.18, "Al143–O184": 1.96, "O146–Al245": 1.96, "Al180–O217": 1.84}, "broken_bonds_angstrom": {"P96–In99": 3.53, "In99–O184": 3.27, "O112–Al180": 4.23, "Al210–O217": 2.71}, "largest_move_of_a_host_atom_angstrom": {"within 5 Å": 1.73, "beyond": 0.74}, "included_correction_for_periodic_images_eV": -0.01, "near_atoms_angstrom": {"O112": [-1.36, 0.23, 0.77], "P92": [1.41, -1.36, -0.75], "P91": [-1.63, -0.41], "Al143": [-2.36, -0.74, 1.97], "In82": [0.13, 2.44, -2.14], "O238": [-0.93, -0.82, 3.2], "O105": [-2.93, -1.97, 0.58], "In83": [-2.82, -0.07, -2.3], "O137": [0.15, -3.16, 2.05], "In87": [3.01, -0.19, -2.34], "In84": [0.38, -2.95, -2.41], "O235": [2.67, 1.3, 2.58], "In99": [-1.58, -3.66, 0.83], "In103": [3.3, -2.52, 0.37], "Al180": [1.32, 2.14, 3.44], "P75": [-1.34, -1.58, -3.76], "In97": [-2.81, 3.14, 0.84], "O113": [1.27, 3.49, 2.31], "P96": [-4.05, -1.58, -0.6], "O211": [-0.11, 1.45, 4.29], "O184": [-3.09, -2.04, 3.24], "P89": [-1.05, -4.79, -1.22], "O111": [-2.29, -4.61, 2.5], "Al207": [-4.05, -0.73, 4.05], "In104": [-5.85, -0.01, 0.3], "Al202": [-2.67, -3.58, 3.88], "O217": [1.36, 3.14, 4.98], "In88": [-5.69, -3.23, -2.15]}}, "change of HSE06's formation energy in a cell of twice the area, eV": 0.2, "higher_forms_without_the_electronic_search": {"HSE06": [{"eV_higher": 0.05, "net_spin_moment_mu_B": 0, "new_bonds_angstrom": {"In84–In103": 3.26, "P91–P92": 2.24, "P92–O105": 1.69, "P92–O112": 1.58, "In99–O137": 2.19, "Al143–O184": 1.81}, "broken_bonds_angstrom": {"In84–P92": 4.03, "In87–P92": 4.74, "P92–In103": 4.23, "P96–In99": 3.38, "In99–O184": 3.05, "O112–Al143": 2.71}}], "r²SCAN": [{"eV_higher": 0.04, "net_spin_moment_mu_B": 0, "new_bonds_angstrom": {"In84–In103": 3.24, "P91–P92": 2.24, "P92–O105": 1.69, "P92–O112": 1.59, "In99–O137": 2.22, "Al143–O184": 1.81}, "broken_bonds_angstrom": {"In84–P92": 4.02, "In87–P92": 4.72, "P92–In103": 4.22, "P96–In99": 3.29, "In99–O184": 3.04, "O112–Al143": 2.7}}, {"eV_higher": 0.1, "net_spin_moment_mu_B": 0, "new_bonds_angstrom": {"In84–In87": 3.05, "P91–P92": 2.25, "P92–O105": 1.7, "P92–O112": 1.59, "In99–O137": 2.2, "Al143–O184": 1.81}, "broken_bonds_angstrom": {"In84–P92": 4.0, "In87–P92": 4.1, "P92–In103": 5.11, "P96–In99": 3.55, "In99–O184": 3.15, "O112–Al143": 2.72}}, {"eV_higher": 0.81, "net_spin_moment_mu_B": 0, "new_bonds_angstrom": {"P91–P92": 2.37, "P91–O105": 1.7, "P91–O112": 1.56, "In99–O137": 2.15, "Al143–O184": 1.8}, "broken_bonds_angstrom": {"In82–P91": 4.26, "In83–P91": 4.0, "P91–In97": 3.53, "P94–In97": 2.96, "P96–In99": 3.68, "In99–O184": 3.16, "O112–Al143": 3.03}}]}}, {"charge": "0", "formation_energy_eV": {"HSE06": 2.28, "HISS": 2.73, "r²SCAN": 2.51}, "in_HSE06": {"net_spin_moment_mu_B": 1, "atoms": [{"atom": "O105", "bonds_angstrom": {"P92": 1.694, "Al143": 1.769, "In99": 2.281}, "bond_angles_degrees": [102.1, 114.6, 133.0], "iao_charge": -0.82, "iao_charge_in_the_clean_stack": -0.88}, {"atom": "O112", "bonds_angstrom": {"P92": 1.58, "Al180": 1.802}, "bond_angles_degrees": [141.4], "iao_charge": -0.86, "iao_charge_in_the_clean_stack": -0.88}, {"atom": "P92", "bonds_angstrom": {"O112": 1.58, "O105": 1.694, "P91": 2.248}, "bond_angles_degrees": [97.7, 99.5, 100.6], "iao_charge_in_the_clean_stack": -0.32}, {"atom": "P91", "bonds_angstrom": {"P92": 2.248, "In97": 2.599, "In82": 2.614, "In83": 2.623}, "bond_angles_degrees": [105.9, 106.0, 108.2, 108.4, 108.5, 119.2], "iao_charge": -0.25, "iao_charge_in_the_clean_stack": -0.34}, {"atom": "In103", "bonds_angstrom": {"O106": 2.073, "O115": 2.202, "P93": 2.624}, "bond_angles_degrees": [84.9, 107.4, 116.9], "iao_charge": 0.65, "iao_charge_in_the_clean_stack": 0.85}, {"atom": "In84", "bonds_angstrom": {"P74": 2.591, "P75": 2.658, "P89": 2.783, "In87": 3.065}, "bond_angles_degrees": [86.9, 91.6, 102.7, 105.7, 107.4, 155.8], "iao_charge": 0.18, "iao_charge_in_the_clean_stack": 0.33}, {"atom": "In87", "bonds_angstrom": {"P76": 2.555, "P79": 2.583, "P95": 2.649, "In84": 3.065}, "bond_angles_degrees": [95.5, 98.8, 99.4, 104.0, 111.9, 145.9], "iao_charge": 0.22, "iao_charge_in_the_clean_stack": 0.31}, {"atom": "P96", "bonds_angstrom": {"In104": 2.49, "In83": 2.553, "In88": 2.567}, "bond_angles_degrees": [94.7, 98.7, 102.1], "iao_charge": -0.37, "iao_charge_in_the_clean_stack": -0.31}], "distances_across_the_defect_angstrom": {"O112–P92": 1.58, "O105–P92": 1.69, "P92–P91": 2.25, "O105–O112": 2.52, "O112–P91": 2.91, "O105–P91": 3.03}, "new_bonds_angstrom": {"In84–In87": 3.07, "P91–P92": 2.25, "P92–O105": 1.69, "P92–O112": 1.58, "In99–O137": 2.18, "Al143–O184": 1.8}, "broken_bonds_angstrom": {"In84–P92": 3.98, "In87–P92": 4.19, "P92–In103": 4.37, "P96–In99": 3.58, "In99–O184": 3.17, "O112–Al143": 2.73}, "largest_move_of_a_host_atom_angstrom": {"within 5 Å": 2.85, "beyond": 0.22}, "hirshfeld_spins": {"In103": 0.37, "P93": 0.16, "In87": 0.07}, "hyperfine_couplings_MHz": [{"atom": "In103", "isotope": "In-115", "isotropic": 4760.0, "principal_values": [4665.7, 4680.2, 4934.2]}, {"atom": "In87", "isotope": "In-115", "isotropic": 538.4, "principal_values": [516.1, 522.2, 577.0]}, {"atom": "P93", "isotope": "P-31", "isotropic": 326.2, "principal_values": [263.0, 266.1, 449.5]}, {"atom": "In84", "isotope": "In-115", "isotropic": 53.9, "principal_values": [23.2, 43.0, 95.3]}], "localised_orbitals": [{"eV": 0.79, "spin": "up", "filling": 1.0, "share_on_the_near_atoms": 0.53, "largest_shares": {"In103": 0.28, "P93": 0.13, "In87": 0.08, "In84": 0.08}}, {"eV": 1.75, "spin": "down", "filling": 0.0, "share_on_the_near_atoms": 0.45, "largest_shares": {"In103": 0.17, "In87": 0.12, "In84": 0.09, "P93": 0.08}}, {"eV": 1.9, "spin": "down", "filling": 0.0, "share_on_the_near_atoms": 0.42, "largest_shares": {"In103": 0.16, "In84": 0.11, "P93": 0.07, "In87": 0.06}}], "included_correction_for_periodic_images_eV": -0.04, "near_atoms_angstrom": {"P92": [-0.22, 0.1, 0.42], "O105": [-1.37, -1.04, 0.93], "O112": [-0.15, 1.02, 1.7], "P91": [-1.53, 1.42, -0.84], "Al143": [-2.13, -0.67, 2.48], "Al180": [1.04, 1.75, 2.85], "In84": [0.71, -2.55, -2.4], "In82": [0.09, 2.74, -2.41], "In99": [-1.43, -3.32], "O238": [-0.73, -0.74, 3.58], "In87": [2.78, -0.29, -2.48], "O235": [2.66, 1.14, 2.38], "In83": [-2.99, -0.19, -2.3], "O137": [0.26, -3.11, 2.24], "In103": [3.14, -2.71, 0.38], "In97": [-2.7, 3.13, 0.74], "P75": [-1.33, -1.53, -3.75], "P76": [1.5, 1.35, -3.97], "O106": [4.2, -1.07, 1.09], "P95": [4.19, 1.44, -1.05], "P96": [-4.23, -1.72, -0.68], "P89": [-0.93, -4.45, -1.2], "O115": [2.99, -3.28, 2.5], "In104": [5.8, -0.13, 0.03], "P74": [1.63, -4.48, -3.87], "P79": [4.55, -1.61, -3.8], "P93": [4.51, -4.58, -0.84], "In88": [-5.75, -3.05, -2.25]}}, "change of HSE06's formation energy in a cell of twice the area, eV": -0.08, "higher_forms_without_the_electronic_search": {"r²SCAN": [{"eV_higher": 0.49, "net_spin_moment_mu_B": 1, "new_bonds_angstrom": {"P91–P94": 2.28, "In97–O112": 2.07, "In99–O137": 2.3}, "broken_bonds_angstrom": {"P94–In97": 3.56, "P96–In99": 3.42, "In99–O184": 2.67}}, {"eV_higher": 0.65, "net_spin_moment_mu_B": 1, "new_bonds_angstrom": {"In82–In83": 2.96, "P91–P92": 2.37, "P91–O105": 1.64, "P91–O112": 1.57, "Al143–O184": 1.79}, "broken_bonds_angstrom": {"In82–P91": 3.84, "In83–P91": 3.25, "In83–P96": 3.1, "P91–In97": 3.96, "In99–O184": 3.02, "O112–Al143": 2.92}}]}}, {"charge": "−1", "formation_energy_eV": {"HSE06": 3.38, "HISS": 4.0, "r²SCAN": 3.2}, "in_HSE06": {"net_spin_moment_mu_B": 0, "atoms": [{"atom": "O105", "bonds_angstrom": {"Al143": 1.709, "In99": 2.021, "In83": 2.381}, "bond_angles_degrees": [111.3, 117.8, 123.7], "iao_charge": -0.88, "iao_charge_in_the_clean_stack": -0.88}, {"atom": "O112", "bonds_angstrom": {"P91": 1.605, "Al180": 1.835}, "bond_angles_degrees": [151.1], "iao_charge": -0.85, "iao_charge_in_the_clean_stack": -0.88}, {"atom": "P92", "bonds_angstrom": {"In103": 2.493, "In84": 2.507, "In87": 2.538}, "bond_angles_degrees": [94.3, 99.4, 107.0], "iao_charge": -0.38, "iao_charge_in_the_clean_stack": -0.32}, {"atom": "P91", "bonds_angstrom": {"O112": 1.605, "In97": 2.542, "In82": 2.682, "In83": 2.719}, "bond_angles_degrees": [100.9, 101.7, 108.4, 108.4, 118.1, 118.8], "iao_charge": 0.44, "iao_charge_in_the_clean_stack": -0.34}, {"atom": "P80", "bonds_angstrom": {"In86": 2.528, "In65": 2.536, "In72": 2.554}, "bond_angles_degrees": [100.6, 102.4, 102.6], "iao_charge": -0.38, "iao_charge_in_the_clean_stack": -0.32}, {"atom": "In83", "bonds_angstrom": {"O105": 2.381, "P96": 2.541, "P75": 2.685, "P91": 2.719}, "bond_angles_degrees": [74.1, 77.4, 111.3, 117.5, 118.7, 130.8], "iao_charge": 0.44, "iao_charge_in_the_clean_stack": 0.33}, {"atom": "P96", "bonds_angstrom": {"In104": 2.465, "In88": 2.528, "In83": 2.541}, "bond_angles_degrees": [98.5, 101.0, 116.9], "iao_charge": -0.36, "iao_charge_in_the_clean_stack": -0.31}, {"atom": "In99", "bonds_angstrom": {"O105": 2.021, "O111": 2.113, "O137": 2.181, "P89": 2.421}, "bond_angles_degrees": [84.2, 91.8, 115.5, 116.0, 117.5, 121.8], "iao_charge": 1.0, "iao_charge_in_the_clean_stack": 1.0}], "distances_across_the_defect_angstrom": {"O112–P91": 1.6, "O105–O112": 3.12, "O105–P91": 3.2, "O105–P92": 3.51, "O112–P92": 3.66, "P92–P91": 3.91}, "new_bonds_angstrom": {"In83–O105": 2.38, "P91–O112": 1.6, "In99–O137": 2.18, "Al143–O184": 1.81}, "broken_bonds_angstrom": {"P80–In83": 3.34, "P96–In99": 3.61, "In99–O184": 3.32, "O112–Al143": 3.12}, "largest_move_of_a_host_atom_angstrom": {"within 5 Å": 1.3, "beyond": 0.6}, "included_correction_for_periodic_images_eV": -0.02, "near_atoms_angstrom": {"O112": [-0.19, 1.2, 1.17], "P91": [-1.05, 1.51, -0.14], "P92": [1.41, -1.46, -0.78], "O105": [-1.74, -1.48, 0.77], "In83": [-2.39, -0.55, -1.32], "Al180": [0.88, 1.74, 2.56], "Al143": [-2.25, -0.86, 2.28], "In82": [0.17, 2.64, -2.25], "O238": [-0.79, -0.77, 3.38], "O235": [2.58, 1.14, 2.26], "In87": [2.96, -0.18, -2.33], "In99": [-1.42, -3.47, 0.86], "O137": [0.28, -3.21, 2.2], "In84": [0.41, -3.06, -2.43], "P75": [-1.34, -1.58, -3.57], "In103": [3.26, -2.67, 0.37], "In97": [-2.75, 3.15, 0.78], "P96": [-4.37, -1.91, -0.52], "P89": [-1.02, -4.79, -1.13], "P80": [-4.12, 1.21, -3.56], "O111": [-2.27, -4.52, 2.49], "In104": [5.86, -0.12, 0.1], "In65": [-2.89, 2.74, -5.17], "In86": [-5.75, 2.78, -2.44], "In88": [-5.77, -3.05, -2.29], "In72": [-5.7, -0.06, -5.12]}}, "change of HSE06's formation energy in a cell of twice the area, eV": 0.09, "higher_forms_without_the_electronic_search": {"r²SCAN": [{"eV_higher": 0.12, "net_spin_moment_mu_B": 0, "new_bonds_angstrom": {"P91–O112": 1.59, "In99–O137": 2.25, "O146–Al245": 1.98, "Al180–O217": 1.86}, "broken_bonds_angstrom": {"P96–In99": 3.6, "In99–O184": 3.14, "O112–Al180": 3.68, "O146–Al196": 2.35, "Al210–O217": 2.64}}, {"eV_higher": 0.16, "net_spin_moment_mu_B": 0, "new_bonds_angstrom": {"P91–O105": 1.62, "In97–O112": 2.37}, "broken_bonds_angstrom": {"In99–O105": 3.19}}, {"eV_higher": 0.37, "net_spin_moment_mu_B": 0, "new_bonds_angstrom": {"In84–In87": 2.94, "In84–In103": 3.08, "P91–P92": 2.25, "P92–O105": 1.7, "P92–O112": 1.59, "In99–O137": 2.19, "Al143–O184": 1.81}, "broken_bonds_angstrom": {"In84–P92": 3.8, "In87–P92": 4.19, "P92–In103": 4.17, "P96–In99": 3.54, "In99–O184": 3.19, "O112–Al143": 2.7}}]}}, {"charge": "−2", "formation_energy_eV": {"HSE06": 5.11, "HISS": 5.78, "r²SCAN": 4.55}, "in_HSE06": {"net_spin_moment_mu_B": 1, "atoms": [{"atom": "O105", "bonds_angstrom": {"Al143": 1.705, "In99": 1.964}, "bond_angles_degrees": [120.3], "iao_charge": -0.9, "iao_charge_in_the_clean_stack": -0.88}, {"atom": "O112", "bonds_angstrom": {"Al180": 1.797, "Al143": 1.833, "In97": 2.161}, "bond_angles_degrees": [102.1, 127.3, 127.4], "iao_charge": -0.9, "iao_charge_in_the_clean_stack": -0.88}, {"atom": "P92", "bonds_angstrom": {"In84": 2.511, "In103": 2.514, "In87": 2.524}, "bond_angles_degrees": [95.1, 101.5, 107.9], "iao_charge": -0.33, "iao_charge_in_the_clean_stack": -0.32}, {"atom": "P91", "bonds_angstrom": {"In97": 2.522, "In82": 2.541, "In83": 2.571}, "bond_angles_degrees": [112.2, 117.1, 128.8], "iao_charge": -0.15, "iao_charge_in_the_clean_stack": -0.34}, {"atom": "P94", "bonds_angstrom": {"In81": 2.536, "In86": 2.537, "In102": 2.55}, "bond_angles_degrees": [102.0, 103.3, 106.4], "iao_charge": -0.38, "iao_charge_in_the_clean_stack": -0.35}, {"atom": "In97", "bonds_angstrom": {"O109": 2.049, "O107": 2.066, "O112": 2.161, "P91": 2.522}, "bond_angles_degrees": [86.8, 92.1, 97.2, 110.5, 119.0, 141.7], "iao_charge": 1.0, "iao_charge_in_the_clean_stack": 0.86}, {"atom": "P96", "bonds_angstrom": {"In104": 2.483, "In83": 2.522, "In88": 2.548}, "bond_angles_degrees": [97.5, 97.7, 103.0], "iao_charge": -0.33, "iao_charge_in_the_clean_stack": -0.31}, {"atom": "In99", "bonds_angstrom": {"O105": 1.964, "O111": 2.124, "O137": 2.267, "P89": 2.499}, "bond_angles_degrees": [81.2, 91.0, 103.6, 106.8, 117.9, 138.2], "iao_charge": 1.04, "iao_charge_in_the_clean_stack": 1.0}], "distances_across_the_defect_angstrom": {"O105–O112": 2.92, "O112–P91": 3.23, "O105–P92": 3.3, "O105–P91": 3.37, "P92–P91": 4.23, "O112–P92": 4.35}, "new_bonds_angstrom": {"In97–O112": 2.16, "In99–O137": 2.27}, "broken_bonds_angstrom": {"P94–In97": 3.2, "P96–In99": 3.46, "In99–O184": 2.88}, "largest_move_of_a_host_atom_angstrom": {"within 5 Å": 0.85, "beyond": 0.26}, "hirshfeld_spins": {"P91": 0.71}, "hyperfine_couplings_MHz": [{"atom": "P91", "isotope": "P-31", "isotropic": 205.0, "principal_values": [-66.3, -64.6, 746.0]}, {"atom": "P94", "isotope": "P-31", "isotropic": 134.6, "principal_values": [114.2, 116.6, 173.1]}, {"atom": "In82", "isotope": "In-115", "isotropic": -121.6, "principal_values": [-128.6, -118.4, -117.9]}, {"atom": "P92", "isotope": "P-31", "isotropic": 55.3, "principal_values": [45.4, 46.0, 74.4]}], "localised_orbitals": [{"eV": 0.31, "spin": "down", "filling": 1.0, "share_on_the_near_atoms": 0.35, "largest_shares": {"P92": 0.21, "P96": 0.1, "P95": 0.07, "P79": 0.05}}, {"eV": 0.54, "spin": "up", "filling": 1.0, "share_on_the_near_atoms": 0.42, "largest_shares": {"P92": 0.21, "P91": 0.1, "P94": 0.1, "P93": 0.06}}, {"eV": 2.1, "spin": "down", "filling": 0.0, "share_on_the_near_atoms": 0.73, "largest_shares": {"P91": 0.6}}], "included_correction_for_periodic_images_eV": 0.21, "near_atoms_angstrom": {"P92": [1.38, -1.36, -0.76], "O105": [-1.52, -1.2, 0.81], "O112": [-0.67, 1.34, 1.98], "P91": [-1.64, 1.59, -1.09], "Al143": [-1.69, -0.17, 2.16], "Al180": [0.87, 1.73, 2.82], "In97": [-2.07, 2.73, 1.11], "O235": [2.56, 1.1, 2.33], "O238": [-0.62, -0.7, 3.55], "In99": [-1.67, -3.14, 1.01], "In87": [2.89, -0.09, -2.33], "In84": [0.21, -2.93, -2.34], "In82": [0.08, 2.83, -2.5], "In83": [-3.04, -0.21, -2.28], "O137": [0.24, -3.19, 2.24], "In103": [3.23, -2.63, 0.36], "P75": [-1.43, -1.54, -3.8], "P96": [-4.31, -1.72, -0.71], "P89": [-1.26, -4.56, -1.0], "O109": [-3.29, 2.65, 2.76], "O107": [-1.42, 4.68, 1.38], "O111": [-2.27, -4.54, 2.49], "In104": [5.84, -0.05, 0.08], "P94": [-4.27, 4.15, -0.74], "In81": [-3.01, 5.77, -2.23], "In86": [-5.84, 2.96, -2.35], "In88": [-5.85, -3.02, -2.27], "In102": [-5.89, 5.55, 0.64]}}, "change of HSE06's formation energy in a cell of twice the area, eV": 0.05, "higher_forms_without_the_electronic_search": {"r²SCAN": [{"eV_higher": 0.44, "net_spin_moment_mu_B": 1, "new_bonds_angstrom": {"P91–O105": 1.61, "In97–O112": 2.36}, "broken_bonds_angstrom": {"In99–O105": 3.01}}]}}, {"charge": "−3", "formation_energy_eV": {"HSE06": 6.73, "HISS": 7.7, "r²SCAN": 5.92}, "in_HSE06": {"net_spin_moment_mu_B": 0, "atoms": [{"atom": "O105", "bonds_angstrom": {"Al143": 1.701, "In99": 1.951}, "bond_angles_degrees": [124.8], "iao_charge": -0.9, "iao_charge_in_the_clean_stack": -0.88}, {"atom": "O112", "bonds_angstrom": {"Al180": 1.777, "Al143": 1.81, "In97": 2.227}, "bond_angles_degrees": [101.1, 128.6, 129.8], "iao_charge": -0.91, "iao_charge_in_the_clean_stack": -0.88}, {"atom": "P92", "bonds_angstrom": {"In103": 2.503, "In84": 2.51, "In87": 2.527}, "bond_angles_degrees": [95.8, 100.7, 108.6], "iao_charge": -0.32, "iao_charge_in_the_clean_stack": -0.32}, {"atom": "P91", "bonds_angstrom": {"In82": 2.473, "In83": 2.507, "In97": 2.512}, "bond_angles_degrees": [106.2, 109.1, 116.9], "iao_charge": -0.33, "iao_charge_in_the_clean_stack": -0.34}, {"atom": "P94", "bonds_angstrom": {"In102": 2.529, "In86": 2.531, "In81": 2.532}, "bond_angles_degrees": [101.9, 103.0, 106.4], "iao_charge": -0.38, "iao_charge_in_the_clean_stack": -0.35}, {"atom": "In97", "bonds_angstrom": {"O109": 2.093, "O107": 2.096, "O112": 2.227, "P91": 2.512}, "bond_angles_degrees": [79.7, 87.0, 93.6, 105.9, 124.3, 142.0], "iao_charge": 0.92, "iao_charge_in_the_clean_stack": 0.86}, {"atom": "P96", "bonds_angstrom": {"In104": 2.474, "In88": 2.539, "In83": 2.559}, "bond_angles_degrees": [96.3, 97.5, 107.8], "iao_charge": -0.34, "iao_charge_in_the_clean_stack": -0.31}, {"atom": "In99", "bonds_angstrom": {"O105": 1.951, "O111": 2.128, "O137": 2.276, "P89": 2.49}, "bond_angles_degrees": [81.0, 89.5, 104.4, 107.2, 119.4, 136.0], "iao_charge": 1.04, "iao_charge_in_the_clean_stack": 1.0}], "distances_across_the_defect_angstrom": {"O105–O112": 2.97, "O112–P91": 3.04, "O105–P91": 3.1, "O105–P92": 3.31, "P92–P91": 3.73, "O112–P92": 4.42}, "new_bonds_angstrom": {"In97–O112": 2.23, "In99–O137": 2.28}, "broken_bonds_angstrom": {"P94–In97": 3.17, "P96–In99": 3.51, "In99–O184": 2.93}, "largest_move_of_a_host_atom_angstrom": {"within 5 Å": 0.86, "beyond": 0.22}, "localised_orbitals": [{"eV": 0.5, "spin": "both", "filling": 1.0, "share_on_the_near_atoms": 0.58, "largest_shares": {"P92": 0.23, "P91": 0.15, "P79": 0.05, "O105": 0.05}}, {"eV": 1.29, "spin": "both", "filling": 1.0, "share_on_the_near_atoms": 0.66, "largest_shares": {"P91": 0.38, "P92": 0.13, "P94": 0.09}}], "included_correction_for_periodic_images_eV": 0.45, "near_atoms_angstrom": {"P91": [-1.24, 1.27, -0.92], "P92": [1.38, -1.38, -0.74], "O105": [-1.51, -1.24, 0.88], "O112": [-0.68, 1.35, 2.07], "Al143": [-1.67, -0.16, 2.18], "Al180": [1.72, 2.83], "In97": [-2.07, 2.7, 0.97], "O235": [2.56, 1.08, 2.34], "In87": [2.84, -0.07, -2.33], "In83": [-2.95, -0.02, -2.21], "O238": [-0.61, -0.72, 3.58], "In99": [-1.66, -3.18, 1.01], "In82": [-0.05, 2.8, -2.46], "In84": [0.19, -2.9, -2.35], "O137": [0.25, -3.22, 2.25], "In103": [3.24, -2.65, 0.34], "P75": [-1.45, -1.5, -3.8], "P96": [-4.28, -1.66, -0.76], "P89": [-1.26, -4.57, -1.02], "O109": [-3.3, 2.63, 2.67], "O107": [-1.42, 4.65, 1.36], "O111": [-2.26, -4.57, 2.5], "In104": [5.83, -0.06, 0.05], "P94": [-4.29, 4.17, -0.74], "In81": [-3.04, 5.78, -2.24], "In88": [-5.83, -2.97, -2.29], "In86": [-5.85, 2.99, -2.35], "In102": [5.91, 5.56, 0.62]}}, "change of HSE06's formation energy in a cell of twice the area, eV": 0.02, "higher_forms_without_the_electronic_search": {"r²SCAN": [{"eV_higher": 0.09, "net_spin_moment_mu_B": 0, "new_bonds_angstrom": {"In97–O112": 2.15, "In99–O137": 2.31}, "broken_bonds_angstrom": {"P94–In97": 3.32, "P96–In99": 3.35, "In99–O184": 2.89}}, {"eV_higher": 0.93, "net_spin_moment_mu_B": 0, "new_bonds_angstrom": {"P91–O105": 1.6, "In97–O112": 2.27}, "broken_bonds_angstrom": {"P94–In97": 2.99, "P96–In99": 3.19, "In99–O105": 2.97, "In99–O184": 2.74}}, {"eV_higher": 1.16, "net_spin_moment_mu_B": 0, "new_bonds_angstrom": {"In82–In83": 2.91, "In82–In97": 3.11, "P91–P92": 2.34, "P91–O105": 1.59, "P91–O112": 1.55, "Al143–O184": 1.82}, "broken_bonds_angstrom": {"In82–P90": 2.93, "In83–P91": 3.8, "P91–In97": 3.64, "In99–O105": 3.94, "In99–O184": 3.29, "O112–Al143": 3.13}}]}}], "to_add_to_HSE06's_formation_energies_eV": {"with In from InP that is in equilibrium with the element P": -0.67}, "agreement_of_the_functionals": {"formation_energies_of_one_sign": "6 of 7"}, "run_times": ["r²SCAN relaxation in our DFT code, 2 runs (261 to 262 atoms): 101 to 1,110 s each on 16 vCPUs (AMD EPYC, AMD EPYC 9755).", "search of the defect's forms with the learned potential PET-MAD, 2 runs (261 atoms): 277 to 579 s each on 16 vCPUs (AMD EPYC, Intel Xeon).", "r²SCAN single point with a search for lower states in our DFT code (262 atoms): 168 s on 16 vCPUs (AMD EPYC).", "r²SCAN rough single points on the proposed forms in our DFT code, 8 runs (261 atoms): 137 to 224 s each on 16 vCPUs (AMD EPYC 9755, Intel Xeon 6975P-C, Intel Xeon Platinum 8488C).", "r²SCAN relaxation in our DFT code, 54 runs (261 to 262 atoms): 12 to 60 s each on one H100.", "relaxations with a learned potential, and not DFT, 14 runs (261 atoms): 6 to 16 s each on one shared H100.", "r²SCAN single point with a search for lower states in our DFT code, 7 runs (261 atoms): 13 to 21 s each on one H100.", "HSE06 relaxation in our DFT code (262 atoms): 233 s on 32 vCPUs (AMD EPYC).", "HSE06 single point with a search for lower states in our DFT code (262 atoms): 54 s on one H200.", "HSE06 relaxation in our DFT code, 19 runs (261 to 523 atoms): 21 to 125 s each on one H100.", "HSE06 single point with a search for lower states in our DFT code, 15 runs (261 atoms): 45 to 257 s each on one H100.", "HISS single point with a search for lower states in our DFT code, 7 runs (261 atoms): 63 to 81 s each on one H100.", "HISS single point with a search for lower states in our DFT code (262 atoms): 61 s on one H200.", "TASK single point with a search for lower states in our DFT code, 7 runs (261 atoms): 14 to 22 s each on one H100.", "TASK single point with a search for lower states in our DFT code (262 atoms): 163 s on 16 vCPUs (AMD EPYC).", "HSE06 relaxation in our DFT code (524 atoms): 54 s on one H200."]}